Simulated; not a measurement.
{"material": "amorphous SiO₂/largely crystalline HfO₂ with an oxide layer of 75% Zr and 25% Nb", "family": "dipole layers between amorphous silica and largely crystalline hafnia", "design": {"dopant": "Nb", "codopant": "Zr", "share": 75}, "added_cations_1e14_per_cm2": {"Nb": 1.81, "Zr": 5.44}, "method": "Learned potentials made this structure. NEP89 quenched the two films, and PET-MAD relaxed them, and then, with every mass set to 25 u, melted the middle of the stack at 5000 K, held it at 3200 K for 4.5 ps, cooled it to 1400 K in 9 ps and then to 100 K, and relaxed it. r²SCAN at 500 eV (PAW, Γ point, dipole correction) then relaxed it for up to 12 steps, towards 0.12 eV/Å. Atoms tagged 0 stayed where the potentials put them, and those tagged 2 moved as one body. The undoped stacks' and crystalline oxides' values were calculated beforehand in the DFT code, with the same PAW files. A threshold shift is the vacuum step of a blank, which is the same stack with a layer of HfO₂, less this stack's.", "check_against_measurements": "This method missed its check: for six elements, differences between mean shifts were 0.32 V off, where 0.25 was allowed and predicting no change gives 0.44. That supports a large change's direction, and not its size. The other quantities are unchecked. No measured shift was compared for Nb. No measured shift was compared for Zr.", "limits": "There is no silicon channel, gate metal or fixed charge, and the layer was put at the interface by hand. The potentials have no explicit long-range electrostatics. PET-MAD's energies favour large dipoles more than r²SCAN's do, so it probably exaggerates differences between layers. The slab's free faces can set its gap. The melt's height is fixed by an assumed volume for each oxide, which the added thickness mostly repeats.", "note": "This is one small glass. Its step scatters from glass to glass by 0.6 to 1.2 V, depending on the layer, so only the mean of many is a prediction. A state's shares are as the DFT code divides it among the atoms, and another division would give other shares.", "zero_of_the_shifts": "The blank only adds HfO₂ to HfO₂, which should shift nothing, yet its vacuum step lies 0.26 ± 0.05 V from that of the stack with no layer, for an unknown cause. So the zero of these shifts is unsure by about that much, and those from the blank were mostly more negative than the measured ones. This layer's mean shift is negative from the blank and positive from the stack with no layer, so the calculation doesn't show which way it moves a threshold.", "threshold_shift_of_all_cells_V": {"mean": -0.087, "standard_error": 0.065, "cells": 128, "mean_from_the_stack_with_no_layer": 0.178}, "r2SCAN": {"vacuum_step_hafnia_less_silica_eV": -2.181, "slab_gap_eV": 2.864, "highest_filled_state_shares": {"O": 0.94, "Si": 0.02, "Hf": 0.01, "Nb": 0.01, "Zr": 0.02}, "lowest_empty_state_shares": {"O": 0.31, "Si": 0.0, "Hf": 0.04, "Nb": 0.61, "Zr": 0.04}, "threshold_shift_V": 0.237, "largest_force_left_eV_per_angstrom": 0.046, "dopants": {"Nb": {"effective_coordination_number": 5.2, "oxygen_bond_angstrom": 1.96, "share_of_its_oxygens_on_Si": 0.36, "share_of_its_oxygens_on_Hf": 0.45}, "Zr": {"effective_coordination_number": 4.84, "oxygen_bond_angstrom": 2.07, "share_of_its_oxygens_on_Si": 0.13, "share_of_its_oxygens_on_Hf": 0.61}}, "Si_O_Si_bridges": 44, "oxygens_on_one_Si": 8, "O_O_bonds": 0}, "structure_from_the_learned_potentials": {"cell_angstrom": [10.5, 10.5, 30.0], "elements": "O O O O O Si Si O Si Si Si Si O O O O O O Si O O O Si O Si Si O Si Si O O O O O O Si O O O O Si O O O O Si Si Si O O O Si Si Si O O O O O O O Si O O O Si O O Si Si O O Hf Hf O Hf Hf O Hf O O O O O Hf O O O O Hf O O Hf Hf Hf Hf Hf O Hf O O Hf Hf O O O O O O O O Hf O O Hf O Hf O O O O O Hf O O Hf O O O O O Hf O O O O Hf O Hf O O O Hf O Nb Zr O Zr O O O O Zr O O O Zr O O O O O Zr O O O Nb Zr O", "tags": "1110001010101101001111000100110001011100111010110101001111011100011100002121211222111211111221211111222121112222222222212111111221222111211212221111111111111111111111111", "positions_angstrom": [[7.76, 0.659, 10.476], [1.014, 7.992, 9.688], [9.003, 9.061, 10.891], [3.056, 2.138, 5.606], [9.836, 2.84, 7.898], [6.588, 8.017, 8.855], [8.292, 7.582, 11.103], [6.633, 6.939, 7.651], [2.613, 8.247, 9.574], [5.746, 5.693, 7.163], [5.999, 3.548, 11.627], [9.728, 3.36, 6.344], [8.009, 9.588, 15.667], [3.945, 1.568, 13.579], [7.892, 8.933, 8.701], [2.668, 2.283, 11.402], [4.562, 0.267, 6.773], [6.863, 2.815, 7.838], [7.628, 5.491, 13.017], [0.18, 2.358, 12.398], [6.897, 2.392, 12.305], [6.809, 7.477, 10.371], [1.737, 2.535, 6.439], [1.404, 1.349, 7.516], [3.181, 6.99, 7.019], [0.419, 6.539, 10.14], [0.522, 5.616, 8.848], [4.098, 9.515, 7.64], [7.377, 0.357, 14.812], [3.611, 9.526, 13.405], [2.936, 9.624, 8.791], [5.341, 8.984, 8.529], [10.031, 4.957, 6.469], [7.551, 1.795, 15.536], [1.696, 6.51, 6.617], [1.228, 1.53, 11.456], [3.139, 8.473, 11.085], [1.422, 8.09, 13.038], [3.284, 7.019, 8.653], [5.412, 4.876, 8.524], [4.748, 0.178, 13.42], [0.563, 1.546, 9.998], [6.884, 4.887, 11.669], [1.871, 3.975, 7.208], [4.606, 3.828, 12.426], [6.883, 3.196, 6.244], [1.741, 6.477, 12.926], [3.349, 2.851, 12.778], [3.531, 8.483, 6.517], [3.314, 6.258, 13.234], [0.426, 2.668, 5.484], [2.404, 9.189, 12.361], [5.512, 3.273, 8.639], [0.095, 1.511, 8.471], [9.347, 6.55, 10.446], [8.072, 7.038, 12.62], [1.308, 6.006, 11.394], [1.527, 0.002, 11.961], [6.562, 4.777, 6.114], [5.663, 0.114, 12.066], [5.76, 0.003, 14.684], [8.611, 10.06, 9.592], [9.449, 0.382, 8.373], [4.343, 6.039, 6.438], [8.344, 2.953, 5.636], [7.14, 0.828, 11.976], [5.583, 2.933, 10.189], [5.676, 4.371, 17.184], [0.892, 5.282, 7.309], [4.426, 1.811, 6.397], [4.299, 2.592, 7.82], [5.72, 2.302, 5.548], [7.37, 1.76, 24.086], [0.351, 2.857, 20.494], [2.117, 0.616, 24.506], [0.333, 7.895, 20.323], [3.869, 1.767, 24.086], [5.6, 9.376, 20.609], [9.21, 0.249, 19.189], [2.114, 5.87, 24.514], [0.367, 3.02, 22.507], [9.117, 8.31, 24.455], [9.025, 7.499, 17.013], [2.199, 1.688, 20.615], [4.079, 2.489, 20.517], [5.622, 0.616, 24.509], [5.355, 9.411, 17.561], [1.748, 8.831, 16.285], [9.949, 0.46, 16.996], [7.579, 2.93, 20.45], [9.115, 9.39, 20.801], [0.364, 5.545, 22.699], [3.865, 7.02, 24.084], [2.125, 0.182, 19.163], [9.118, 9.678, 22.977], [5.582, 5.29, 19.117], [9.065, 5.798, 18.278], [5.647, 4.094, 20.848], [7.287, 3.12, 17.015], [3.915, 3.823, 19.002], [9.115, 5.868, 24.516], [0.366, 1.763, 24.087], [5.618, 9.681, 22.981], [7.732, 1.678, 18.546], [5.617, 5.872, 24.513], [2.039, 9.441, 20.854], [7.0, 6.832, 18.428], [1.959, 4.241, 20.787], [7.37, 0.295, 22.688], [5.616, 3.058, 24.461], [9.118, 3.055, 24.469], [2.116, 9.684, 22.977], [2.114, 8.311, 24.45], [0.366, 8.271, 22.497], [7.368, 7.017, 24.086], [0.366, 0.298, 22.691], [9.117, 4.427, 22.994], [7.376, 3.018, 22.508], [5.613, 8.312, 24.456], [7.537, 9.53, 18.726], [3.868, 8.272, 22.497], [2.09, 4.084, 17.21], [2.046, 5.25, 19.024], [2.104, 6.846, 20.541], [0.267, 9.287, 18.765], [7.266, 8.07, 20.324], [6.54, 5.53, 14.198], [7.372, 8.267, 22.499], [3.866, 5.544, 22.7], [0.178, 3.968, 18.77], [3.87, 0.298, 22.693], [5.617, 4.432, 22.991], [2.119, 3.058, 24.461], [3.091, 8.905, 18.679], [9.124, 1.586, 20.701], [4.054, 0.76, 19.292], [0.365, 7.019, 24.083], [7.472, 4.338, 18.998], [3.802, 7.964, 20.339], [9.116, 0.611, 24.507], [9.197, 4.12, 20.957], [7.369, 5.544, 22.7], [2.114, 4.431, 22.99], [3.869, 3.02, 22.504], [5.877, 0.404, 18.728], [3.878, 3.087, 16.927], [9.008, 6.902, 20.153], [0.666, 2.582, 17.181], [0.096, 2.915, 15.277], [8.914, 4.528, 13.347], [0.408, 1.421, 18.99], [3.847, 6.481, 18.634], [10.366, 9.086, 16.65], [5.416, 7.44, 15.866], [4.202, 3.762, 15.168], [3.144, 6.314, 16.032], [3.56, 7.97, 16.868], [5.965, 1.586, 20.408], [0.506, 6.524, 18.612], [5.486, 1.727, 17.423], [7.98, 0.302, 13.284], [2.153, 3.604, 13.523], [4.541, 5.669, 14.691], [0.729, 5.674, 13.904], [2.386, 1.509, 17.302], [5.592, 6.829, 20.545], [0.193, 3.814, 13.687], [6.947, 8.241, 16.838], [8.802, 4.377, 16.85]]}, "structure_after_r2SCAN": {"cell_angstrom": [10.5, 10.5, 30.0], "elements": "O O O O O Si Si O Si Si Si Si O O O O O O Si O O O Si O Si Si O Si Si O O O O O O Si O O O O Si O O O O Si Si Si O O O Si Si Si O O O O O O O Si O O O Si O O Si Si O O Hf Hf O Hf Hf O Hf O O O O O Hf O O O O Hf O O Hf Hf Hf Hf Hf O Hf O O Hf Hf O O O O O O O O Hf O O Hf O Hf O O O O O Hf O O Hf O O O O O Hf O O O O Hf O Hf O O O Hf O Nb Zr O Zr O O O O Zr O O O Zr O O O O O Zr O O O Nb Zr O", "tags": "1110001010101101001111000100110001011100111010110101001111011100011100002121211222111211111221211111222121112222222222212111111221222111211212221111111111111111111111111", "positions_angstrom": [[7.752, 0.674, 10.444], [1.024, 7.992, 9.709], [9.003, 9.08, 10.887], [3.056, 2.138, 5.606], [9.836, 2.84, 7.898], [6.588, 8.017, 8.855], [8.298, 7.601, 11.102], [6.633, 6.939, 7.651], [2.622, 8.246, 9.572], [5.746, 5.693, 7.163], [6.003, 3.567, 11.606], [9.728, 3.36, 6.344], [8.023, 9.639, 15.602], [3.936, 1.579, 13.581], [7.892, 8.933, 8.701], [2.692, 2.246, 11.382], [4.562, 0.267, 6.773], [6.863, 2.815, 7.838], [7.625, 5.51, 12.985], [0.184, 2.335, 12.359], [6.907, 2.42, 12.291], [6.815, 7.489, 10.373], [1.737, 2.535, 6.439], [1.404, 1.349, 7.516], [3.181, 6.99, 7.019], [0.427, 6.536, 10.14], [0.522, 5.616, 8.848], [4.098, 9.515, 7.64], [7.383, 0.404, 14.751], [3.628, 9.525, 13.398], [2.936, 9.624, 8.791], [5.341, 8.984, 8.529], [10.031, 4.957, 6.469], [7.527, 1.843, 15.474], [1.696, 6.51, 6.617], [1.248, 1.505, 11.439], [3.171, 8.465, 11.075], [1.447, 8.072, 13.009], [3.284, 7.019, 8.653], [5.412, 4.876, 8.524], [4.746, 0.197, 13.391], [0.579, 1.513, 9.987], [6.875, 4.913, 11.639], [1.871, 3.975, 7.208], [4.609, 3.823, 12.394], [6.883, 3.196, 6.244], [1.76, 6.461, 12.904], [3.355, 2.854, 12.75], [3.531, 8.483, 6.517], [3.335, 6.254, 13.201], [0.426, 2.668, 5.484], [2.427, 9.176, 12.345], [5.512, 3.273, 8.639], [0.095, 1.511, 8.471], [9.359, 6.562, 10.466], [8.064, 7.063, 12.619], [1.319, 5.971, 11.38], [1.538, -0.017, 11.962], [6.562, 4.777, 6.114], [5.647, 0.155, 12.03], [5.775, 0.022, 14.64], [8.61, 10.066, 9.581], [9.449, 0.382, 8.373], [4.343, 6.039, 6.438], [8.344, 2.953, 5.636], [7.128, 0.86, 11.933], [5.59, 2.923, 10.182], [5.613, 4.484, 17.058], [0.892, 5.282, 7.309], [4.426, 1.811, 6.397], [4.299, 2.592, 7.82], [5.72, 2.302, 5.548], [7.3, 1.841, 23.988], [0.283, 2.954, 20.398], [2.047, 0.697, 24.408], [0.269, 7.993, 20.224], [3.799, 1.848, 23.988], [5.52, 9.464, 20.516], [9.136, 0.34, 19.089], [2.044, 5.951, 24.416], [0.296, 3.101, 22.409], [9.047, 8.391, 24.357], [8.965, 7.561, 16.946], [2.122, 1.771, 20.511], [3.992, 2.58, 20.416], [5.551, 0.697, 24.411], [5.291, 9.505, 17.469], [1.676, 8.955, 16.186], [9.869, 0.543, 16.93], [7.5, 3.019, 20.35], [9.058, 9.479, 20.708], [0.294, 5.626, 22.601], [3.794, 7.101, 23.985], [2.046, 0.282, 19.042], [9.047, 9.759, 22.879], [5.513, 5.382, 19.011], [9.026, 5.876, 18.202], [5.576, 4.185, 20.752], [7.224, 3.214, 16.903], [3.866, 3.907, 18.898], [9.044, 5.949, 24.418], [0.296, 1.844, 23.988], [5.548, 9.762, 22.882], [7.637, 1.756, 18.449], [5.546, 5.953, 24.415], [1.972, 9.534, 20.749], [6.924, 6.919, 18.332], [1.924, 4.316, 20.694], [7.299, 0.376, 22.59], [5.546, 3.139, 24.362], [9.048, 3.136, 24.371], [2.046, 9.765, 22.879], [2.043, 8.392, 24.351], [0.296, 8.352, 22.398], [7.297, 7.098, 23.988], [0.296, 0.379, 22.593], [9.046, 4.508, 22.896], [7.306, 3.099, 22.409], [5.543, 8.393, 24.357], [7.463, 9.619, 18.644], [3.797, 8.353, 22.399], [2.012, 4.189, 17.135], [1.99, 5.362, 18.942], [2.036, 6.939, 20.464], [0.198, 9.379, 18.672], [7.188, 8.153, 20.226], [6.556, 5.52, 14.187], [7.301, 8.348, 22.401], [3.796, 5.625, 22.602], [0.112, 4.099, 18.713], [3.8, 0.379, 22.595], [5.547, 4.513, 22.893], [2.048, 3.138, 24.363], [3.012, 8.99, 18.573], [9.047, 1.682, 20.597], [3.974, 0.854, 19.183], [0.295, 7.1, 23.985], [7.394, 4.418, 18.887], [3.728, 8.056, 20.236], [9.045, 0.692, 24.409], [9.116, 4.213, 20.86], [7.299, 5.625, 22.601], [2.044, 4.512, 22.892], [3.798, 3.101, 22.406], [5.8, 0.509, 18.619], [3.781, 3.164, 16.844], [8.931, 6.998, 20.046], [0.564, 2.717, 17.104], [0.063, 2.923, 15.187], [8.918, 4.552, 13.279], [0.326, 1.528, 18.9], [3.78, 6.569, 18.572], [10.281, 9.182, 16.546], [5.372, 7.544, 15.767], [4.117, 3.828, 15.092], [3.115, 6.407, 15.987], [3.486, 8.11, 16.744], [5.884, 1.675, 20.312], [0.449, 6.63, 18.536], [5.404, 1.811, 17.308], [7.984, 0.332, 13.228], [2.139, 3.619, 13.446], [4.554, 5.734, 14.682], [0.738, 5.674, 13.881], [2.291, 1.616, 17.217], [5.532, 6.915, 20.453], [0.189, 3.822, 13.601], [6.896, 8.319, 16.755], [8.817, 4.374, 16.802]]}, "run_times": ["melt and quench of 2 cells with the learned potential PET-MAD, 64 runs (169 atoms): 2,537 to 5,374 s each on 4 vCPUs (AMD EPYC, Intel Xeon).", "r²SCAN relaxation, 128 runs (169 atoms): 93 to 1,081 s each on 16 vCPUs (AMD EPYC, Intel Xeon).", "HSE06 single point, 4 runs (169 atoms): 486 to 819 s each on 16 vCPUs (AMD EPYC, Intel Xeon)."]}